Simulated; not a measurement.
{"material": "amorphous Si₆₆La₂₉Sr₅ oxide", "family": "silicate glasses and oxynitrides", "design": {"base": "Si", "second": "Sr", "second_percent": 5, "third": "La", "third_percent": 29, "fourth": null, "fourth_percent": 0, "nitrogen": 0}, "nominal_atomic_percent": {"La": 10.34, "O": 64.35, "Si": 23.53, "Sr": 1.78}, "method": "One cell of this glass, which learned potentials quenched from the melt and DFT then relaxed. One cell's values scatter about the glass's. Springs kept the hot anions from pairing. So fast a quench leaves more disorder than a real glass has, and the composition may really crystallise or unmix. VASP then calculated the cells in r²SCAN+rVV10 at one k-point, without spin. A cell counts as relaxed if no force is over 0.15 eV/Å. A learned potential proposes how the ions follow a strain or a field, and directions in which it slides are pinned. That can leave one cell's modulus a fifth too high. The moduli are Voigt's averages, an upper bound. Neighbours are counted within 1.32 times the cation's usual distance to its three nearest anions, and their means are over the cations. The mean bond length averages each kind of bond's median. The formation energy is from the elements' crystals and molecules, whose runs had their own cutoff and k-meshes, with no correction. The electrons' responses are plain r²SCAN's. The spectrum is of independent electrons on a finer mesh, with the empty bands raised by HSE06's shift. Tauc's line is fitted where α is 30,000 to 200,000 per cm, and no gap is given where it ends well below the cells' lowest transitions. The index is at 633 nm, from ε∞ in a finite field, with that spectrum's dispersion.", "check_against_measurements": {"summary": "Against measurements on dense films and bulk glasses of oxides and oxynitrides, this method's mean error, and its root-mean-square error in a change, were: density 1% low and 5% (45 cases); Young's modulus 18% low and 21% (29 cases); index 1% high and 3% (34 cases); dielectric constant κ 3% low and 37% (76 cases); Tauc gap 13% low and 23% (31 cases, and 1 with no value). Over amorphous materials of all sorts, they were 1% high and 2% for 50 bond lengths, and 1% high and 13% for 53 coordination numbers. No formation energy or thermal conductivity was compared.", "properties": {"density": {"bar": "met", "least_change_taken_as_resolved": "12%"}, "Young's modulus": {"bar": "missed, with an error in a change of 21% (23% among films), against a bar of 11% and 64% for predicting no change", "least_change_taken_as_resolved": "26%"}, "refractive index": {"bar": "missed, with an error in a change of 4.1% among films, against a bar of 3.5% and 19% for predicting no change", "least_change_taken_as_resolved": "7%"}, "dielectric constant κ": {"bar": "missed, with an error in a change of 37% (45% among films), against a bar of 15% and 90% for predicting no change", "least_change_taken_as_resolved": "45%"}, "Tauc gap": {"bar": "missed, with an error in a change of 23%, against a bar of 9% and 39% for predicting no change", "least_change_taken_as_resolved": "26%"}, "mean bond length": {"bar": "missed, with an error in a change of 2.7% among films, against a bar of 2% and 22% for predicting no change", "least_change_taken_as_resolved": "4%"}, "mean coordination number": {"bar": "missed, with an error in a change of 13% (15% among films), against a bar of 10% and 69% for predicting no change", "least_change_taken_as_resolved": "17%"}}}, "atoms_in_the_cell": {"La": 10, "O": 63, "Si": 23, "Sr": 2}, "density_g_per_cm3": 3.855, "youngs_modulus_gpa": 73.678, "mean_coordination": 4.971, "mean_bond_length_angstrom": 2.055, "formation_energy_ev_per_atom": -3.249, "static_dielectric_constant": 10.071, "refractive_index": 1.695, "tauc_gap_ev": 6.578, "bulk_modulus_gpa": 61.778, "shear_modulus_gpa": 28.311, "electronic_dielectric_constant": 2.831, "hse06_gap_between_levels_at_gamma_ev": 5.904, "failures": [], "structure_from_the_learned_potential": {"cubic_cell_side_angstrom": 11.176, "positions_angstrom": {"La": [[9.528, 3.853, 6.517], [7.246, 0.286, 9.752], [5.259, 5.507, 3.479], [2.699, 8.445, 5.03], [1.35, 1.034, 4.816], [5.565, 3.014, 6.572], [1.925, 3.429, 7.894], [8.019, 7.106, 8.417], [4.366, 4.718, 10.776], [0.989, 2.524, 0.779]], "O": [[8.338, 8.665, 6.85], [2.922, 0.546, 8.659], [4.135, 9.383, 1.354], [6.265, 3.356, 4.244], [9.579, 10.99, 7.037], [8.063, 1.492, 3.453], [5.572, 9.344, 5.644], [8.932, 4.009, 9.139], [0.46, 11.079, 8.613], [7.532, 5.583, 2.698], [9.52, 6.182, 6.802], [0.353, 7.599, 7.963], [7.3, 7.887, 3.842], [0.562, 5.048, 7.13], [2.129, 9.146, 8.972], [0.677, 5.16, 3.898], [6.929, 1.323, 0.698], [0.313, 3.214, 9.533], [2.122, 3.289, 5.437], [5.839, 10.062, 3.196], [4.84, 6.625, 1.13], [4.722, 9.776, 8.004], [11.077, 0.443, 1.316], [4.544, 0.784, 2.018], [1.998, 10.317, 6.52], [3.067, 10.389, 3.531], [0.111, 1.875, 6.891], [1.383, 2.718, 3.093], [6.724, 9.008, 9.504], [7.12, 4.738, 7.566], [9.798, 6.827, 3.676], [9.55, 1.583, 8.899], [8.207, 10.452, 4.865], [2.035, 4.889, 0.573], [4.66, 7.819, 3.891], [2.927, 7.131, 7.421], [10.481, 0.484, 4.235], [3.217, 4.694, 3.416], [8.699, 7.528, 1.47], [11.159, 6.628, 0.664], [4.8, 0.928, 10.597], [9.771, 2.826, 0.214], [8.951, 10.477, 2.35], [1.847, 6.502, 9.765], [7.727, 2.286, 6.057], [5.127, 3.168, 1.086], [5.401, 7.175, 8.139], [8.965, 3.758, 4.349], [6.996, 10.893, 7.2], [10.57, 9.146, 0.74], [8.999, 10.872, 10.848], [0.499, 7.17, 5.512], [4.713, 5.702, 5.924], [3.025, 2.766, 10.018], [9.41, 7.478, 10.099], [4.744, 0.759, 6.33], [2.27, 0.604, 0.102], [1.198, 7.835, 3.285], [4.3, 8.19, 10.227], [6.72, 4.817, 10.279], [6.584, 2.54, 8.827], [4.023, 4.819, 8.277], [2.434, 7.592, 0.758]], "Si": [[8.314, 10.181, 6.455], [9.84, 10.642, 0.988], [10.534, 0.787, 7.847], [5.374, 1.587, 0.871], [4.324, 6.15, 7.395], [0.216, 6.726, 3.931], [1.915, 10.532, 8.126], [4.049, 7.915, 0.643], [9.945, 2.918, 9.817], [11.077, 6.495, 6.871], [7.745, 2.719, 4.482], [4.405, 10.463, 2.58], [5.967, 8.76, 4.153], [5.278, 8.6, 9.001], [8.986, 0.149, 3.723], [9.905, 7.685, 0.399], [5.449, 10.571, 6.736], [1.834, 7.606, 8.59], [1.889, 4.023, 3.961], [3.239, 1.161, 10.149], [8.339, 6.938, 2.935], [1.505, 6.339, 0.214], [7.256, 3.997, 9.011]], "Sr": [[7.832, 3.524, 1.432], [1.558, 9.82, 1.473]]}}, "structure_relaxed_by_dft": {"cubic_cell_side_angstrom": 11.15, "positions_angstrom": {"La": [[9.504, 3.844, 6.486], [7.216, 0.269, 9.717], [5.267, 5.529, 3.457], [2.721, 8.399, 5.038], [1.356, 0.993, 4.795], [5.531, 2.983, 6.51], [1.918, 3.401, 7.875], [7.982, 7.058, 8.413], [4.364, 4.735, 10.722], [0.968, 2.524, 0.778]], "O": [[8.272, 8.603, 6.822], [2.91, 0.579, 8.632], [4.146, 9.397, 1.366], [6.267, 3.325, 4.213], [9.553, 10.917, 7.033], [8.053, 1.441, 3.426], [5.519, 9.297, 5.647], [8.883, 4.006, 9.092], [0.446, 11.07, 8.622], [7.539, 5.567, 2.712], [9.504, 6.156, 6.799], [0.338, 7.6, 7.979], [7.283, 7.877, 3.832], [0.585, 5.043, 7.127], [2.118, 9.152, 9.006], [0.689, 5.14, 3.936], [6.942, 1.325, 0.694], [0.298, 3.212, 9.495], [2.168, 3.249, 5.435], [5.839, 10.094, 3.225], [4.847, 6.618, 1.141], [4.701, 9.771, 8.018], [11.028, 0.448, 1.293], [4.55, 0.83, 2.03], [1.991, 10.283, 6.528], [3.059, 10.405, 3.54], [0.09, 1.857, 6.86], [1.382, 2.709, 3.093], [6.715, 8.978, 9.493], [7.096, 4.715, 7.47], [9.79, 6.822, 3.676], [9.499, 1.588, 8.864], [8.177, 10.39, 4.846], [2.042, 4.866, 0.602], [4.645, 7.846, 3.821], [2.901, 7.144, 7.428], [10.469, 0.396, 4.198], [3.23, 4.687, 3.417], [8.682, 7.526, 1.468], [11.138, 6.593, 0.708], [4.8, 0.928, 10.576], [9.733, 2.843, 0.208], [8.918, 10.4, 2.313], [1.855, 6.501, 9.779], [7.714, 2.237, 6.038], [5.158, 3.197, 1.052], [5.368, 7.159, 8.132], [8.969, 3.692, 4.308], [6.971, 10.851, 7.175], [10.561, 9.114, 0.7], [8.985, 10.829, 10.777], [0.504, 7.167, 5.521], [4.657, 5.811, 5.855], [3.036, 2.783, 9.999], [9.407, 7.391, 10.071], [4.724, 0.754, 6.31], [2.267, 0.615, 0.108], [1.221, 7.818, 3.295], [4.278, 8.183, 10.224], [6.674, 4.896, 10.156], [6.524, 2.542, 8.79], [4.008, 4.796, 8.197], [2.436, 7.584, 0.802]], "Si": [[8.286, 10.122, 6.438], [9.811, 10.599, 0.954], [10.488, 0.774, 7.829], [5.386, 1.605, 0.867], [4.287, 6.163, 7.356], [0.23, 6.714, 3.942], [1.901, 10.521, 8.13], [4.05, 7.918, 0.673], [9.901, 2.925, 9.78], [11.061, 6.489, 6.882], [7.738, 2.66, 4.463], [4.402, 10.482, 2.595], [5.958, 8.762, 4.143], [5.26, 8.581, 9.001], [8.966, 0.089, 3.692], [9.892, 7.647, 0.394], [5.419, 10.534, 6.729], [1.819, 7.614, 8.608], [1.908, 4.003, 3.968], [3.239, 1.175, 10.13], [8.335, 6.934, 2.934], [1.513, 6.323, 0.255], [7.206, 4.001, 8.935]], "Sr": [[7.854, 3.492, 1.494], [1.555, 9.818, 1.477]]}}, "run_times": ["melt and quench on the learned potential PET-MAD-S 1.6 (with VASP's single points, to correct its pressure), 6 runs (96 to 98 atoms): 2,840 to 5,039 s each on 4 vCPUs (Intel Xeon).", "r²SCAN+rVV10 relaxation in VASP, 6 runs (96 to 98 atoms): 412 to 1,825 s each on 16 vCPUs (AMD EPYC, Intel Xeon).", "r²SCAN response to a field in VASP, 4 runs (96 to 98 atoms): 1,214 to 3,064 s each on 16 vCPUs (AMD EPYC, Intel Xeon).", "r²SCAN response to a field in VASP (again, by damped steps, as the Born charges had missed their sum rule) (98 atoms): 2,346 s on 16 vCPUs (AMD EPYC).", "r²SCAN+rVV10 force constants in VASP, 4 runs (96 to 98 atoms): 666 to 1,267 s each on 16 vCPUs (AMD EPYC).", "r²SCAN+rVV10 elastic constants in VASP, 6 runs (96 to 98 atoms): 1,026 to 1,507 s each on 16 vCPUs (AMD EPYC, Intel Xeon).", "HSE06 levels in VASP, 4 runs (96 to 98 atoms): 224 to 400 s each on 16 vCPUs (AMD EPYC, Intel Xeon).", "r²SCAN optical spectrum in VASP, 4 runs (96 to 98 atoms): 581 to 1,095 s each on 16 vCPUs (AMD EPYC, Intel Xeon)."]}